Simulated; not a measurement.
{"formula": "Nb5Si2P", "space_group": "I4/mcm", "property": "electric field gradients and quadrupole couplings", "method": {"name": "r²SCAN", "program": "dft", "known_error": "In our tests on 74 crystals, 83 quadrupole couplings of various elements lay typically 10% from the measured ones, and within 25% four times in five, though small ones can be far off."}, "notes": ["The gradients are for atoms at rest. Vzz is the tensor's principal value of largest size. A coupling is the size of eQVzz/h, for the isotope's tabulated quadrupole moment Q (Stone, IAEA, INDC(NDS)-0833, 2021). A site's number counts its element's sites in the structure's order."], "caution": "Some of these results are doubtful; see the notes after them.", "values": {"sites": {"Nb1": {"Vzz_1e21_V_per_m2": 10.0, "asymmetry": 0.0, "Vzz_axis": "along c", "isotope": "93Nb", "quadrupole_coupling_size_MHz": 77.6, "highest_NQR_line_MHz": 12.9}, "Nb2": {"Vzz_1e21_V_per_m2": 4.23, "asymmetry": 0.41, "Vzz_axis": "at right angles to c", "isotope": "93Nb", "quadrupole_coupling_size_MHz": 32.8, "highest_NQR_line_MHz": 5.39}, "Si": {"Vzz_1e21_V_per_m2": 2.11, "asymmetry": 0.62}, "P": {"Vzz_1e21_V_per_m2": 2.55, "asymmetry": 0.0}}}, "structure": {"cell": {"a": 6.537, "c": 11.849}, "sites": [["Nb", "4c", 0, 0, 0], ["Nb", "16l", 0.1664, 0.6664, 0.1498], ["Si", "8h", 0.371, 0.871, 0], ["P", "4a", 0, 0, 0.25]], "relaxed_in": "r²SCAN", "starting_structure": "a calculated one from the Alexandria database"}, "ground_state": {"method": "r²SCAN", "program": "dft", "energy_above_hull_meV_per_atom": 49, "magnetic_order": "none"}, "notes_on_the_results": {"notes": ["By Löwdin's projections, Nb1's d orbitals hold 4.43 electrons, and dxy + dx²−y² − (dxz + dyz)/2 − dz² is +0.17, with z along the axis of Vzz; Nb2's d orbitals hold 4.41 electrons, and dxy + dx²−y² − (dxz + dyz)/2 − dz² is +0.11, with z along the axis of Vzz. These counts move charge from anions to cations, so they compare only between sites with like neighbours, and to about 0.03 electron. A positive imbalance makes Vzz more positive, but uneven p orbitals, which aren't counted, often outweigh it.", "At Si and P, a coarser mesh of k-points may change the gradient by up to a quarter, or by 0.04 × 10²¹ V/m² where it is small."]}, "run_times": {"this_property": ["r²SCAN single point with electric field gradients, 2 runs (16 atoms): 7 s (432 k-points) and 10 s (800 k-points) on 16 vCPUs (AMD EPYC).", "r²SCAN single point (16 atoms, 432 k-points): 11 s on 16 vCPUs (AMD EPYC).", "Together these used 7.5 vCPU-minutes."]}}